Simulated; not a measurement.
{"formula": "MgV6O15", "space_group": "Cm", "property": "magnetic ground state among collinear orders", "method": {"name": "r²SCAN+U (U = 1 eV on V)", "program": "dft", "known_error": "On oxides and halides with a U in our tests, it told rightly whether a magnet has a net moment or is an antiferromagnet in 158 of 184, missed measured ordered moments by 0.3 μB on average, and gave an order to 10 of 11 that really have none. Its competing phases and elements may have used one too. Put on one zero, their energies agreed within 0.13 meV per atom in nine of ten, but about one magnetic run in fifty ended in another state."}, "notes": ["The moments are spins alone, and a site's is that within a sphere whose radius is about 0.4 of its atom's shortest bond.", "A label such as V1 counts that element's sites, in the structure's order.", "The polarisation is averaged over about 0.1 eV.", "A U can give moments to a compound with one d electron that really has none, as it does the metal SrVO₃, and VO₂, whose ions really pair."], "caution": "Some of these results are doubtful; see the notes after them.", "structure": {"cell": {"a": 15.172, "b": 3.616, "c": 10.023, "beta": 102.16}, "sites": [["Mg", "2a", -0.0423, 0, 0.0245], ["V", "2a", 0.0896, 0, 0.5831], ["V", "2a", 0.153, 0, 0.2683], ["V", "2a", 0.299, 0, 0.5437], ["V", "2a", 0.5163, 0, 0.7807], ["V", "2a", 0.7412, 0, 0.0954], ["V", "2a", 0.7552, 0, 0.7721], ["O", "2a", 0.046, 0, 0.1991], ["O", "2a", 0.0473, 0, 0.7675], ["O", "2a", 0.1654, 0, 0.4636], ["O", "2a", 0.2121, 0, 0.1143], ["O", "2a", 0.2311, 0, 0.7308], ["O", "2a", 0.3244, 0, 0.399], ["O", "2a", 0.4179, 0, 0.6741], ["O", "2a", 0.4989, 0, 0.9444], ["O", "2a", 0.6047, 0, 0.6476], ["O", "2a", 0.6911, 0, 0.2584], ["O", "2a", 0.6974, 0, 0.9199], ["O", "2a", 0.7873, 0, 0.5907], ["O", "2a", 0.8503, 0, 0.1187], ["O", "2a", 0.8571, 0, 0.8595], ["O", "2a", 0.9956, 0, 0.4822]], "relaxed_in": "r²SCAN+U (U = 1 eV on V)", "starting_structure": "a calculated one from the Materials Project"}, "values": {"magnetic_order": "ferromagnetic", "kind_of_order_is_decided_in_this_method": false, "net_moment_μB_per_formula_unit": 2.0, "magnetisation_T": 0.087, "site_moments_μB": {"V1": 0.21, "V2": 0.6, "V3": 0.37, "V4": 0.08, "V5": 0.14, "V6": 0.32, "O1": -0.07, "O3": -0.09, "O5": -0.04, "O6": -0.08, "O7": -0.04, "O11": -0.06, "O12": -0.05, "O14": -0.05, "O15": -0.04}, "spin_polarisation_at_fermi_level_percent": 100, "whole_band_gap_of_the_insulating_spin_eV": 2.75, "list_of_orders": [{"order": "parallel spins", "energy_meV_per_magnetic_atom": 0}, {"order": "spins opposed in none of the V3–V6 pairs at 3.10 Å, none of the V2–V3 pairs at 3.15 Å, none of the V2–V2 pairs at 3.62 Å and all of the V2–V6 pairs at 5.80 Å", "energy_meV_per_magnetic_atom": 2.2}, {"order": "spins opposed in all of the V3–V6 pairs at 3.10 Å, none of the V2–V3 pairs at 3.15 Å, none of the V2–V2 pairs at 3.62 Å and all of the V2–V6 pairs at 5.80 Å", "energy_meV_per_magnetic_atom": 2.7}]}, "ground_state": {"method": "r²SCAN+U", "program": "dft", "energy_above_hull_meV_per_atom": 43}, "notes_on_the_results": {"notes": ["By their coarse meshes of k-points, the list's energies can be several meV off.", "The crystal's relaxation moved far from the starting structure.", "The magnetic order is undecided, since the lowest states are too close to rank with confidence. One of them has opposed spins and no net moment, and the values are for another. The pairs that O bridges at over 140° are V–O–V at 3.62 Å (141 to 150°).", "This is the lowest state found from 25 collinear starts. The list's distances and energies, per magnetic atom, are from rougher runs with fewer k-points, on the structure relaxed from parallel spins. With the full k-points, and relaxed only where that promised a gain, the best other state lies 2.1 meV per magnetic atom higher. The list leaves out further states, from +7.5 up. The atoms that count as magnetic here are half of the V.", "The electrons with a U may settle in several states, and this is the lowest that a search found in this cell.", "The ground state's Fermi level lies about 0.9 eV above a gap of about 1.2 eV, with 2 electrons between them for every 22 atoms. It is a half-metal, with its gap in the minority spin.", "The crystal comes out as a metal with its U, which suits insulators: a U favours moments, and an order of charges or orbitals that would open a gap can be missed."]}}